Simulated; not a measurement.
{"material": "YPt₂ on AlGaSb₂(001)", "family": "metallic compounds on III–V and II–VI semiconductors", "design": {"semiconductor": "AlGaSb2", "face": "(001)", "contact": "YPt2"}, "name": "YPt₂ on AlGaSb₂(001)", "semiconductor": "AlGaSb2", "semiconductor_face": "(001)", "contact": "YPt2", "contact_structure": "relaxed from COD 2310882", "contact_space_group": "Fd-3m", "spin": "none, so any magnetic order is left out", "terminating_element": null, "segregated_element": null, "method": "Periodic cells of alternating semiconductor and contact, each with two interfaces and its own orientation of the contact, which takes the strain. The learned potential PET-MAD chose each cell's endings and arrangement. Our DFT code then relaxed all but the semiconductor's middle in r²SCAN (PAW, 480 eV). A barrier joins r²SCAN's Fermi level to the bulk's HSE06 band edges through the electrostatic potential in that middle, with spin–orbit coupling in the valence edge. It and the interface energy are means of the cell's two interfaces. The interface energy is against the bulk semiconductor and the strained contact, whose strain energy is the learned potential's, at the chemical potentials given, which are in the middle of any range that is left free, and against the pure element for any added atoms. That with no reservoir has each cell at the potentials that favour it least, of those that the two crystals allow with the difference between the two mixed elements held as given. A relaxation has settled once its forces are under 0.12 eV/Å and the next step promises under 0.03 eV, or once they are under 0.35 eV/Å and two steps have gained under 0.03 eV.", "check_against_measurements": {"summary": "This method failed its comparison with measurements on such contacts. Against 47 published barriers of cleanly laid contacts on III–V crystals, nearly all pure metals and two on an antimony-covered face, it was 0.30 eV off (root mean square), and 0.19 eV too low on average. The difference between two contacts on one crystal was 0.22 eV off, which is worse than the 0.17 eV of predicting none, though the difference between two semiconductors under one metal did beat that. These compounds, the ordered alloys and interface energies are unchecked. So these values are this method's, and aren't known to be a real contact's.", "properties": {}}, "notes": ["every interface is clean and at 0 K; the search lets the outer 3 to 4 Å of each crystal mix, which for a reactive metal can take up most or all of the contact, as that may be only 11 Å thick", "the search is short and can miss the lowest arrangement, and the barriers have no image lowering or band bending", "the k-mesh is shifted to leave out the zone's centre, so states at a band's very edge aren't sampled; a negative barrier means that the Fermi level lies in the band, and its size is rough", "VASP supplied the band edges' small steps from the k-mesh to the true extrema, and the spin–orbit shift", "the two mixed elements' chemical potentials differ as the energies of formation of AlSb and GaSb do, or as nearly as the contact allows", "AlGaSb₂ is an ordered crystal, which stands for the alloy with equal parts", "a parent compound's calculated gap is 0.2 to 0.4 eV too narrow, so this crystal's is probably narrower than the real alloy's"], "caution": "Some of these results are doubtful; see the notes after them.", "electron_barrier_eV": 0.31, "hole_barrier_eV": 0.54, "hse06_band_gap_eV": 0.85, "interface_energy_J_per_m2": 0.23, "interface_energy_with_no_reservoir_J_per_m2": 0.46, "values_are": "means over the cells", "cells_without_a_result": 0, "barrier_standard_error_eV": 0.14, "barrier_standard_error_is": "from the 0.14 eV by which such a contact's cells usually scatter", "chemical_potentials_against_the_elements_eV": {"Al": -0.3, "Ga": -0.23, "Sb": -0.23, "Y": -1.78, "Pt": -0.89}, "cells": [{"contact_face": "(110)", "contact_strains_percent": [-1.3, -6.9], "area_angstrom2": 114.0, "formula": "Al30Ga25Pt60Sb48Y29", "electron_barrier_eV": 0.31, "hole_barrier_eV": 0.54, "interface_energy_J_per_m2": 0.23, "rough_electron_barriers_at_the_semiconductors_upper_and_lower_faces_from_the_field_in_its_middle_eV": [0.23, 0.38], "k_mesh": [4, 2, 1], "largest_force_eV_per_angstrom": 0.093, "relaxation_settled": true, "thickest_mixed_layer_angstrom": 2.3, "contact_atoms": 89, "contact_atoms_over_3.6_angstrom_from_the_semiconductors": 48, "structure_from_the_learned_potential": {"lattice_angstrom": [[8.716, 0.0, 0.0], [0.0, 13.075, 0.0], [-2.465, -6.237, 40.067]], "species": ["Pt", "Pt", "Pt", "Pt", "Pt", "Pt", "Pt", "Y", "Y", "Pt", "Y", "Pt", "Y", "Y", "Pt", "Pt", "Y", "Pt", "Pt", "Pt", "Pt", "Pt", "Pt", "Pt", "Al", "Al", "Al", "Al", "Ga", "Al", "Al", "Al", "Sb", "Sb", "Sb", "Sb", "Sb", "Sb", "Ga", "Ga", "Ga", "Ga", "Ga", "Ga", "Sb", "Sb", "Sb", "Sb", "Sb", "Sb", "Al", "Al", "Al", "Al", "Al", "Al", "Sb", "Sb", "Sb", "Sb", "Sb", "Sb", "Ga", "Ga", "Ga", "Ga", "Ga", "Ga", "Sb", "Sb", "Sb", "Sb", "Sb", "Sb", "Al", "Al", "Al", "Al", "Al", "Al", "Sb", "Sb", "Sb", "Sb", "Sb", "Sb", "Ga", "Ga", "Ga", "Ga", "Ga", "Ga", "Sb", "Sb", "Sb", "Sb", "Sb", "Sb", "Al", "Al", "Al", "Al", "Al", "Al", "Sb", "Sb", "Sb", "Sb", "Sb", "Sb", "Ga", "Ga", "Ga", "Ga", "Ga", "Ga", "Sb", "Sb", "Sb", "Sb", "Sb", "Sb", "Y", "Al", "Al", "Pt", "Pt", "Y", "Y", "Pt", "Al", "Y", "Pt", "Al", "Pt", "Y", "Al", "Pt", "Y", "Pt", "Pt", "Pt", "Pt", "Pt", "Pt", "Y", "Pt", "Y", "Y", "Y", "Pt", "Y", "Pt", "Pt", "Pt", "Pt", "Pt", "Pt", "Pt", "Pt", "Pt", "Pt", "Pt", "Pt", "Pt", "Y", "Y", "Y", "Y", "Y", "Y", "Pt", "Pt", "Pt", "Pt", "Pt", "Pt", "Pt", "Pt", "Pt", "Pt", "Pt", "Pt", "Y", "Y", "Y", "Y", "Y", "Y", "Pt", "Pt", "Pt"], "cartesian_positions_angstrom": [[8.013, 4.283, -15.069], [2.135, 13.033, -15.158], [6.237, 13.187, -15.078], [3.266, 4.076, -15.058], [0.188, 8.547, -14.938], [5.023, 8.481, -14.709], [5.954, 10.877, -13.824], [2.51, 6.997, -13.649], [5.602, 5.732, -13.65], [2.608, 1.945, -13.471], [8.826, 11.174, -13.636], [8.377, 6.435, -13.307], [8.545, 1.603, -13.588], [5.307, 2.443, -13.528], [4.16, 12.833, -13.505], [1.305, 4.231, -13.321], [3.523, 10.157, -12.638], [7.038, 8.723, -12.808], [7.373, 4.012, -12.254], [1.879, 12.717, -12.141], [6.609, -0.041, -12.245], [0.938, 8.794, -12.035], [4.729, 7.633, -11.782], [3.16, 5.279, -11.345], [0.7, 5.337, -11.285], [2.383, 2.856, -11.194], [6.471, 10.593, -11.214], [7.144, 6.952, -11.081], [8.577, 13.026, -10.835], [6.705, 2.12, -10.815], [1.553, 10.765, -10.597], [2.471, 7.592, -10.576], [4.169, 10.791, -9.467], [4.392, 2.106, -9.42], [0.25, 2.356, -9.326], [4.794, 6.393, -9.331], [8.191, 10.921, -8.99], [0.226, 6.714, -9.03], [0.001, 0.174, -7.658], [8.717, 4.436, -7.626], [8.712, 8.839, -7.509], [4.337, -0.062, -7.821], [4.379, 4.186, -7.746], [4.347, 8.661, -7.815], [6.537, 13.075, -6.152], [6.537, 4.358, -6.152], [6.537, 8.716, -6.152], [2.179, 0.0, -6.152], [2.179, 4.358, -6.152], [2.179, 8.716, -6.152], [6.537, 10.896, -4.608], [6.537, 2.179, -4.608], [6.537, 6.537, -4.608], [2.179, 10.896, -4.608], [2.179, 2.179, -4.608], [2.179, 6.537, -4.608], [0.0, 10.896, -3.064], [8.716, 2.179, -3.064], [8.716, 6.537, -3.064], [4.358, 10.896, -3.064], [4.358, 2.179, -3.064], [4.358, 6.537, -3.064], [0.0, 0.0, -1.532], [8.716, 4.358, -1.532], [8.716, 8.716, -1.532], [4.358, 0.0, -1.532], [4.358, 4.358, -1.532], [4.358, 8.716, -1.532], [6.537, 13.075, 0.0], [6.537, 4.358, 0.0], [6.537, 8.716, 0.0], [2.179, 0.0, 0.0], [2.179, 4.358, 0.0], [2.179, 8.716, 0.0], [6.537, 10.896, 1.544], [6.537, 2.179, 1.544], [6.537, 6.537, 1.544], [2.179, 10.896, 1.544], [2.179, 2.179, 1.544], [2.179, 6.537, 1.544], [0.0, 10.896, 3.088], [8.716, 2.179, 3.088], [8.716, 6.537, 3.088], [4.358, 10.896, 3.088], [4.358, 2.179, 3.088], [4.358, 6.537, 3.088], [0.0, 0.0, 4.62], [8.716, 4.358, 4.62], [8.716, 8.716, 4.62], [4.358, 0.0, 4.62], [4.358, 4.358, 4.62], [4.358, 8.716, 4.62], [6.537, 13.075, 6.152], [6.537, 4.358, 6.152], [6.537, 8.716, 6.152], [2.179, 0.0, 6.152], [2.179, 4.358, 6.152], [2.179, 8.716, 6.152], [6.533, 10.898, 7.705], [6.592, 2.164, 7.692], [6.524, 6.546, 7.652], [2.161, 10.895, 7.677], [2.178, 2.181, 7.703], [2.164, 6.539, 7.669], [8.686, 6.598, 9.173], [4.354, 6.553, 9.196], [4.399, 2.137, 9.227], [0.007, 10.918, 9.249], [4.32, 10.898, 9.239], [8.74, 2.11, 9.302], [0.013, 4.411, 10.621], [4.468, 4.337, 10.686], [8.629, 8.739, 10.758], [4.189, 8.742, 10.772], [4.295, 13.063, 10.807], [0.052, 13.004, 10.918], [2.21, 4.488, 12.133], [6.446, 8.794, 12.32], [6.478, 12.884, 12.336], [6.712, 4.599, 12.368], [1.962, 8.695, 12.411], [2.25, 12.885, 12.552], [4.248, 6.688, 13.044], [2.678, 2.366, 13.614], [6.452, 2.216, 13.691], [5.609, 10.734, 13.877], [7.169, 6.742, 14.039], [0.331, 0.604, 15.007], [0.105, 4.181, 14.86], [2.905, 4.794, 14.869], [1.601, 6.927, 14.928], [2.986, 9.77, 15.037], [4.563, 2.462, 15.157], [7.572, 10.985, 15.259], [6.321, 0.073, 15.144], [3.554, 12.897, 15.58], [5.975, 8.526, 15.406], [8.741, 8.869, 15.464], [5.647, 5.026, 15.844], [3.82, 7.232, 16.097], [2.082, 2.402, 16.123], [7.05, 2.465, 16.214], [0.896, 11.296, 16.514], [8.436, 6.464, 16.537], [5.486, 10.91, 16.636], [1.92, 4.886, 17.849], [1.903, 0.328, 17.92], [1.729, 8.332, 17.944], [4.537, 2.112, 18.062], [7.354, 12.884, 18.01], [4.555, 8.892, 18.117], [7.499, 9.429, 18.077], [3.146, 11.073, 17.943], [7.485, 4.475, 18.006], [6.062, 6.802, 17.906], [0.244, 2.328, 18.02], [5.386, 11.067, 19.41], [8.284, 6.688, 19.331], [2.26, 2.384, 19.696], [0.909, 11.24, 19.363], [3.761, 6.626, 19.248], [6.874, 2.42, 19.599], [6.072, 0.223, 20.788], [0.228, 8.954, 20.72], [3.042, 4.572, 20.984], [0.25, 0.715, 20.903], [3.123, 9.497, 20.732], [5.812, 4.997, 20.318], [3.292, 12.798, 20.47], [6.08, 8.31, 20.809], [0.214, 4.133, 20.894], [7.513, 11.124, 20.964], [1.71, 6.812, 20.848], [4.568, 2.393, 21.018], [1.134, 11.113, 22.183], [3.987, 6.778, 22.141], [6.848, 2.279, 22.354], [5.181, 11.189, 22.179], [8.131, 6.712, 22.139], [2.344, 2.414, 22.495], [1.61, 0.151, 23.806], [4.663, 8.981, 23.528], [7.474, 4.54, 23.621], [4.467, 0.707, 23.579], [7.493, 9.432, 23.558], [1.592, 4.949, 23.959], [7.49, 12.701, 23.612], [1.762, 8.32, 23.484], [4.669, 4.107, 23.53], [3.156, 11.081, 23.872], [6.064, 6.767, 23.771], [0.181, 2.362, 24.014]]}, "structure_relaxed_in_r2scan": {"lattice_angstrom": [[8.716, 0.0, 0.0], [0.0, 13.075, 0.0], [-2.444, -6.232, 40.122]], "species": ["Pt", "Pt", "Pt", "Pt", "Pt", "Pt", "Pt", "Y", "Y", "Pt", "Y", "Pt", "Y", "Y", "Pt", "Pt", "Y", "Pt", "Pt", "Pt", "Pt", "Pt", "Pt", "Pt", "Al", "Al", "Al", "Al", "Ga", "Al", "Al", "Al", "Sb", "Sb", "Sb", "Sb", "Sb", "Sb", "Ga", "Ga", "Ga", "Ga", "Ga", "Ga", "Sb", "Sb", "Sb", "Sb", "Sb", "Sb", "Al", "Al", "Al", "Al", "Al", "Al", "Sb", "Sb", "Sb", "Sb", "Sb", "Sb", "Ga", "Ga", "Ga", "Ga", "Ga", "Ga", "Sb", "Sb", "Sb", "Sb", "Sb", "Sb", "Al", "Al", "Al", "Al", "Al", "Al", "Sb", "Sb", "Sb", "Sb", "Sb", "Sb", "Ga", "Ga", "Ga", "Ga", "Ga", "Ga", "Sb", "Sb", "Sb", "Sb", "Sb", "Sb", "Al", "Al", "Al", "Al", "Al", "Al", "Sb", "Sb", "Sb", "Sb", "Sb", "Sb", "Ga", "Ga", "Ga", "Ga", "Ga", "Ga", "Sb", "Sb", "Sb", "Sb", "Sb", "Sb", "Y", "Al", "Al", "Pt", "Pt", "Y", "Y", "Pt", "Al", "Y", "Pt", "Al", "Pt", "Y", "Al", "Pt", "Y", "Pt", "Pt", "Pt", "Pt", "Pt", "Pt", "Y", "Pt", "Y", "Y", "Y", "Pt", "Y", "Pt", "Pt", "Pt", "Pt", "Pt", "Pt", "Pt", "Pt", "Pt", "Pt", "Pt", "Pt", "Pt", "Y", "Y", "Y", "Y", "Y", "Y", "Pt", "Pt", "Pt", "Pt", "Pt", "Pt", "Pt", "Pt", "Pt", "Pt", "Pt", "Pt", "Y", "Y", "Y", "Y", "Y", "Y", "Pt", "Pt", "Pt"], "cartesian_positions_angstrom": [[7.993, 4.265, -15.111], [2.154, 13.073, -15.232], [6.196, 13.225, -15.088], [3.24, 4.034, -15.113], [0.132, 8.571, -14.98], [5.078, 8.481, -14.796], [6.019, 10.858, -13.876], [2.511, 6.995, -13.677], [5.614, 5.755, -13.734], [2.595, 1.92, -13.458], [8.906, 11.153, -13.704], [8.394, 6.456, -13.395], [8.501, 1.626, -13.63], [5.269, 2.448, -13.554], [4.126, 12.752, -13.553], [1.292, 4.21, -13.392], [3.649, 10.113, -12.577], [7.011, 8.704, -12.757], [7.336, 4.087, -12.237], [1.884, 12.702, -12.162], [6.584, -0.058, -12.279], [0.947, 8.759, -12.012], [4.705, 7.547, -11.774], [3.161, 5.227, -11.392], [0.715, 5.33, -11.359], [2.348, 2.837, -11.186], [6.588, 10.63, -11.204], [7.084, 6.761, -11.142], [8.557, 13.004, -10.908], [6.704, 2.133, -10.867], [1.571, 10.75, -10.629], [2.438, 7.498, -10.562], [4.214, 10.828, -9.461], [4.394, 2.124, -9.434], [0.237, 2.334, -9.336], [4.761, 6.447, -9.273], [8.246, 10.917, -8.974], [0.141, 6.722, -9.065], [0.004, 0.166, -7.647], [8.72, 4.426, -7.646], [8.71, 8.814, -7.501], [4.34, -0.042, -7.824], [4.37, 4.203, -7.758], [4.349, 8.71, -7.801], [6.537, 13.075, -6.152], [6.537, 4.358, -6.152], [6.537, 8.716, -6.152], [2.179, 0.0, -6.152], [2.179, 4.358, -6.152], [2.179, 8.716, -6.152], [6.537, 10.896, -4.608], [6.537, 2.179, -4.608], [6.537, 6.537, -4.608], [2.179, 10.896, -4.608], [2.179, 2.179, -4.608], [2.179, 6.537, -4.608], [0.0, 10.896, -3.064], [8.716, 2.179, -3.064], [8.716, 6.537, -3.064], [4.358, 10.896, -3.064], [4.358, 2.179, -3.064], [4.358, 6.537, -3.064], [0.0, 0.0, -1.532], [8.716, 4.358, -1.532], [8.716, 8.716, -1.532], [4.358, 0.0, -1.532], [4.358, 4.358, -1.532], [4.358, 8.716, -1.532], [6.537, 13.075, 0.0], [6.537, 4.358, 0.0], [6.537, 8.716, 0.0], [2.179, 0.0, 0.0], [2.179, 4.358, 0.0], [2.179, 8.716, 0.0], [6.537, 10.896, 1.544], [6.537, 2.179, 1.544], [6.537, 6.537, 1.544], [2.179, 10.896, 1.544], [2.179, 2.179, 1.544], [2.179, 6.537, 1.544], [0.0, 10.896, 3.088], [8.716, 2.179, 3.088], [8.716, 6.537, 3.088], [4.358, 10.896, 3.088], [4.358, 2.179, 3.088], [4.358, 6.537, 3.088], [0.0, 0.0, 4.62], [8.716, 4.358, 4.62], [8.716, 8.716, 4.62], [4.358, 0.0, 4.62], [4.358, 4.358, 4.62], [4.358, 8.716, 4.62], [6.537, 13.075, 6.152], [6.537, 4.358, 6.152], [6.537, 8.716, 6.152], [2.179, 0.0, 6.152], [2.179, 4.358, 6.152], [2.179, 8.716, 6.152], [6.531, 10.9, 7.72], [6.585, 2.162, 7.714], [6.532, 6.545, 7.662], [2.162, 10.895, 7.684], [2.181, 2.186, 7.723], [2.178, 6.538, 7.676], [8.701, 6.6, 9.18], [4.365, 6.565, 9.198], [4.396, 2.16, 9.255], [0.012, 10.936, 9.25], [4.316, 10.922, 9.252], [8.74, 2.111, 9.32], [0.026, 4.414, 10.642], [4.495, 4.367, 10.716], [8.641, 8.75, 10.741], [4.213, 8.758, 10.766], [4.303, 13.085, 10.84], [0.05, 13.013, 10.953], [2.23, 4.464, 12.153], [6.472, 8.798, 12.3], [6.478, 12.882, 12.348], [6.726, 4.579, 12.391], [1.975, 8.694, 12.386], [2.243, 12.882, 12.566], [4.227, 6.705, 13.07], [2.675, 2.351, 13.635], [6.482, 2.208, 13.703], [5.585, 10.696, 13.862], [7.156, 6.769, 14.014], [0.351, 0.588, 15.079], [0.094, 4.171, 14.912], [2.911, 4.799, 14.894], [1.609, 6.93, 14.97], [2.955, 9.762, 15.024], [4.568, 2.451, 15.135], [7.55, 10.968, 15.263], [6.336, 0.076, 15.147], [3.578, 12.894, 15.608], [5.931, 8.543, 15.401], [8.728, 8.844, 15.434], [5.653, 5.034, 15.817], [3.812, 7.208, 16.116], [2.102, 2.43, 16.155], [7.028, 2.453, 16.239], [0.885, 11.254, 16.524], [8.408, 6.466, 16.529], [5.479, 10.913, 16.654], [1.911, 4.908, 17.856], [1.876, 0.309, 17.888], [1.725, 8.343, 17.936], [4.554, 2.178, 18.051], [7.314, 12.882, 18.027], [4.552, 8.887, 18.117], [7.495, 9.405, 18.056], [3.14, 11.06, 17.955], [7.45, 4.47, 18.0], [6.053, 6.788, 17.911], [0.237, 2.326, 18.017], [5.406, 11.04, 19.413], [8.299, 6.672, 19.326], [2.273, 2.369, 19.672], [0.878, 11.244, 19.345], [3.743, 6.616, 19.233], [6.884, 2.434, 19.625], [6.061, 0.22, 20.779], [0.22, 8.955, 20.691], [3.02, 4.566, 20.996], [0.262, 0.711, 20.912], [3.118, 9.475, 20.719], [5.808, 5.02, 20.318], [3.296, 12.79, 20.41], [6.064, 8.325, 20.807], [0.203, 4.147, 20.887], [7.515, 11.131, 20.997], [1.709, 6.817, 20.863], [4.572, 2.403, 21.043], [1.166, 11.106, 22.174], [4.008, 6.76, 22.148], [6.861, 2.24, 22.389], [5.16, 11.181, 22.172], [8.09, 6.716, 22.128], [2.314, 2.383, 22.48], [1.597, 0.141, 23.823], [4.669, 8.981, 23.526], [7.478, 4.538, 23.598], [4.469, 0.708, 23.537], [7.501, 9.432, 23.548], [1.598, 4.923, 24.001], [7.48, 12.696, 23.638], [1.766, 8.32, 23.465], [4.671, 4.122, 23.53], [3.161, 11.087, 23.891], [6.06, 6.762, 23.822], [0.184, 2.363, 24.063]]}}], "notes_on_the_results": {"notes": ["in its cell the two crystals have mixed, so the interface isn't abrupt: the barrier there is that of the mixed layer found, and not of the contact's own crystal and face, and the interface energy includes the heat of that reaction, as far as this thin cell and short search let it go", "the search could add or remove atoms at the chemical potentials given, as if from a reservoir, and the interface energy includes what that gained; had the two crystals been their only source, with pure elements left over or the alloy's proportions shifted, the same cells would give 0.46 J/m², or less if those elements reacted in turn", "along (001) this ordered alloy is a stack of pure planes, and the search tried only three of each face's four endings, so which parent compound's layer meets the contact, and a surplus of up to a plane, may come from that limit or from only a slight preference"]}, "run_times": ["structure search with the learned potential PET-MAD, 2 runs (192 to 210 atoms): 1,120 to 1,165 s each on 16 vCPUs (AMD EPYC).", "r²SCAN relaxation in our DFT code (192 atoms): 169 s on 60 vCPUs (AMD EPYC).", "r²SCAN single point in our DFT code (192 atoms): 400 s on 60 vCPUs (AMD EPYC)."]}